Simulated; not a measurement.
{"formula": "SrMgIn2", "space_group": "Cmcm", "property": "optical response and colour of a metal", "method": {"name": "r²SCAN", "program": "dft", "known_error": "In our tests on 21 metals, its reflectance near 633 nm missed the measured one by 4 percentage points in the median, but by 19 to 28 in copper, TiN and AuAl₂, and in an earlier test by 38 in VN."}, "notes": ["The spectrum is that of independent particles, without local fields or spin–orbit coupling. The free electrons' damping isn't calculated, but taken as 0.1 eV. The transitions between bands are smeared by 0.1 eV, and their lifetimes, which would smooth peaks and dips, are left out.", "A reflectance is a flat surface's at normal incidence, and the colour is that of its mirror reflection in daylight. They and ε are means over polarisations. The film is free-standing and has that mean ε, and the sunlight is AM1.5G. The sphere is far smaller than the wavelength, and a value for a range is a mean over photon energy. The dip is the lowest clear local minimum from 390 to 750 nm, and its place is only rough.", "The lowest plasmon is taken as the first energy at which ε₁ rises through zero with an ε₂ under 2, or under 5 if that zero is sharp. The strongest peak of energy loss can lie far higher. Over 8 eV ε₁ often grazes zero, so the plasmon can be many eV wide, and another zero could have counted. Its energy hasn't been tested against measurement."], "structure": {"cell": {"a": 5.063, "b": 11.961, "c": 7.47}, "sites": [["Sr", "4c", 0, 0.0899, 0.25], ["Mg", "4c", 0, 0.7943, 0.25], ["In", "8f", 0, 0.3785, 0.0535]], "relaxed_in": "r²SCAN", "starting_structure": "a calculated one from the Alexandria database"}, "values": {"unscreened_plasma_energy_of_free_electrons_eV": 3.95, "least_unscreened_plasma_energy_over_polarisations_eV": 3.57, "polarisation_of_plasmon_and_onset": "along b", "lowest_plasmon_eV": 10.78, "interband_onset_eV": null, "reflectance_percent": {"450 nm": 62, "550 nm": 59, "633 nm": 59, "650 nm": 60}, "permittivity_at_633_nm": {"ε1": -4.2, "ε2": 21}, "dip_in_reflectance": {"wavelength_nm": 500, "reflectance_percent": 58}, "interband_ε2": {"0.5 eV": 45, "0.75 eV": 35, "1 eV": 38, "1.25 eV": 34, "1.5 eV": 25, "2 eV": 20, "3 eV": 13, "5 eV": 3.1}, "plasmonic_quality_−ε1/ε2_at_633_nm": 0.2, "colour_CIELAB": {"L*": 81, "a*": 2, "b*": -3, "C*": 3}, "sunlight_absorbed_by_an_opaque_piece_percent": 38, "daylight_through_a_10_nm_film_percent": 21, "width_of_hyperbolic_range_eV": 0.0, "absorption_of_a_small_sphere_in_water_um2_per_um3": {"400 to 700 nm": 14, "700 to 1350 nm": 4.5}, "mean_interband_ε2_from_800_to_2500_nm": 35}, "ground_state": {"method": "r²SCAN", "program": "dft", "energy_above_hull_meV_per_atom": 53, "magnetic_order": "none"}, "notes_on_the_results": {"notes": ["The free electrons' plasma energy is 3.95 eV (3.9 along a, 4.4 along b and 3.6 along c). The plasmon is given for light polarised along b, where the crystal conducts best. With the transitions between bands, the lowest plasmon lies at 10.78 eV, where that polarisation's ε₁ rises through zero and ε₂, with the free electrons' part, is 0.22.", "For light polarised along b, the ε₂ of the transitions between bands is already over 1 at 0.3 eV, the lowest energy that is looked at, so no onset is given. A clear window, in which it stays under 1 just above the plasmon, is looked for only where the plasmon lies under 5 eV.", "At 633 nm, depending on the polarisation, it reflects 58% along a, 63% along b and 57% along c, a contrast of 6 points.", "The absorption of a small sphere of it in water has no strong, clear peak between 0.5 and 5 eV, but rises to 176 μm² per μm³ by 5 eV. The sphere's plasmon needs ε₁ near −3.5 and a small ε₂.", "From 0.53 eV to 1.90 eV, ε₁ is negative for one polarisation and positive for another, and that is the widest of several such stretches. But to count as hyperbolic it has to be larger in size than ε₂ in both, and no such range is 0.05 eV wide. Within that stretch it comes nearest at 1.33 eV, where ε is 11 + 23i along a, −16 + 34i along b and −14 + 37i along c.", "The remaining notes are on the crystal's structure and ground state.", "Another structure of this formula, one from Alexandria in space group Pnma, lies 27 meV per atom below the crystal."]}, "run_times": {"this_property": ["r²SCAN single point with independent-particle optics (8 atoms, 300 k-points, 120 bands, k·p interpolation between the k-points): 1.9 min on 4 vCPUs (Intel Xeon)."]}}